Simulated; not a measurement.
{"formula": "Pt5InSi", "space_group": "P4/mmm", "property": "plasma frequency and Fermi velocity", "method": {"name": "r²SCAN", "program": "The DFT code and BoltzTraP2 26.3.1", "known_error": "In our tests on 28 metals, its plasma frequencies missed the measured ones by 13% in the median and were mostly too high, most of all in the magnets Fe and FeSn, at 1.7 and 2.6 times the measured."}, "notes": ["BoltzTraP2 interpolated the bands from 1092 irreducible k-points. The sums over the Fermi surface are at 300 K, without spin–orbit coupling. The plasma frequency is Drude's, unscreened. All electrons are taken to have one mean free path λ, which isn't calculated. Correlations that make electrons heavier are left out."], "structure": {"cell": {"a": 3.96, "c": 7.093}, "sites": [["Pt", "1a", 0, 0, 0], ["Pt", "4i", 0, 0.5, 0.2968], ["In", "1c", 0.5, 0.5, 0], ["Si", "1b", 0, 0, 0.5]], "relaxed_in": "r²SCAN", "starting_structure": "a calculated one from the Materials Project"}, "values": {"plasma_frequency_eV": 4.61, "rms_fermi_velocity_1e5_m_per_s": 5.51, "resistivity_times_mean_free_path_1e-16_ohm_m2": 14.3, "lowest_plasma_frequency_eV": 4.25, "highest_plasma_frequency_eV": 4.79, "resistivity_times_mean_free_path_along_best_axis_1e-16_ohm_m2": 13.6, "resistivity_times_mean_free_path_along_worst_axis_1e-16_ohm_m2": 15.9}, "ground_state": {"method": "r²SCAN", "program": "dft", "energy_above_hull_meV_per_atom": 0, "magnetic_order": "none"}, "notes_on_the_results": {"notes": ["The plasma frequency is 4.79 eV in the ab plane and 4.25 along c, with a root mean square of 4.61.", "The resistivity times λ is 13.6 × 10⁻¹⁶ Ω m² in the ab plane and 15.9 along c, with a harmonic mean of 14.3."]}, "run_times": {"this_property": ["r²SCAN single point with band energies, 2 runs (7 atoms, 384 k-points): 15 s (bands at 75 k-points) and 17 s (bands at 192 k-points) on 4 vCPUs.", "r²SCAN single point with band energies, 5 runs (7 atoms, 384 k-points): from 6 s (bands at 440 k-points) to 19 s (bands at 1,092 k-points) on 16 vCPUs, summing to 53 s.", "BoltzTraP2, band interpolation and Boltzmann transport, 4 runs (7 atoms, 5 bands): from 7 s (75 irreducible k-points) to 14 s (1,092 irreducible k-points) on 4 vCPUs (AMD EPYC), summing to 39 s.", "Together these used 19 vCPU-minutes."]}}